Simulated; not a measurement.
{"material": "ZrO2 with Ge on 12.5% of the cation sites, with the dopants clustered on neighbouring sites, stress-free", "series": ["ZrO2 with 4 Ge on cation sites, in a cell of 32 formula units, stress-free: the dopants' arrangement changes", "ZrO2 with 4 X on cation sites, in a cell of 32 formula units, with the dopants clustered on neighbouring sites, stress-free: the element X changes"], "method": "Plane-wave PAW DFT in our DFT code, with static nuclei, in a neutral periodic cell of 32 formula units, Zr28Ge4O64. Structures were searched with the learned potential PET-MAD, which also proposed the steps, and relaxed on r²SCAN+rVV10's forces at the k-point (¼, ¼, ¼). Values in r²SCAN, PBEsol and LDA are each relaxed again in that functional, on its own lattice, and HSE06's are single points on the r²SCAN+rVV10 structures. Energies, gaps and charges are taken on four k-points that include Γ, after a search for lower electronic states, which also tries spin in the main method, and in the others if the gap is narrow. A gap is between the last filled and the first empty level there, a defect's included. The smooth cutoff is centred at 570 eV, or 510 eV in HSE06. The cell's edges are free and its angles held. The polar phase's long axis is a, its polar and spacer layers alternate along b, and its polar axis is c. Space groups are those of the pure oxides. The starting state was tested for a plateau by relaxing its atoms further, towards 0.001 eV/Å, and then its cell if they moved, and any fall of over 0.5 meV per formula unit was kept. The reversed states and any minimum on a route weren't tested so. Coordinations are Hoppe's effective ones, with their weighted bond lengths. The dopants' and vacancies' sites aren't searched again in the reversed state, so it can differ in energy. Uniform reversal is a climbing elastic band on which the rows of anions along c are held in step, as is the ions' net shift along a and b. The atoms are otherwise free. A barrier is its top over the starting state. That top wasn't tested for a second unstable direction, so a lower way may lie beside it. The polarisation is half the charge that a reversal moves along c, by Berry phases. Those phases, and the images' and the reversed state's energies, are at (¼, ¼, ¼). The steepest slope is the field along c at which the band's own path would run downhill throughout. Nothing is relaxed in a field, so it only estimates the intrinsic coercive field. Real films switch by nuclei and moving walls, at lower fields. The free path holds no atoms, and its barrier depends on the cell's size. It was searched with PET-MAD, on which its way between the saddles rests. The other methods have only the saddle that is highest in the main one.", "known_errors": ["The checks against measurements give mean differences, for r²SCAN+rVV10 unless another method is named. Our marks were set beforehand. A value's is in brackets, and changes between compositions or stresses have to be within 50% of their size, with 80% going the right way.", "The polarisation by the tetragonal route, against spontaneous ones inferred from Y-doped HfO2 films: 12% off on 3 values (mark 20%). This met our marks.", "That polarisation, against √3 times the remanent one of (111) HfO2 films with Ce, Y or Zr: 2.1 times as large on 5 values (mark 20%); the changes are 46% off; 2 of 2 go the right way. This missed our marks. A remanent value counts only the part of a film that is polar and switches.", "The steepest slope of a uniform reversal's energy against its polarisation, on the route where it's least, against the coercive fields along c of (111) HfO2 films with Ce, Y or Zr: 7.7 times as large on 5 values (mark 50%). This missed our marks. Films switch by nuclei and moving walls.", "Barriers have no measured values. Other dopants weren't checked, nor the effects of vacancies or strain.", "VASP's r²SCAN+rVV10 differs by 4% on 22 barriers (of 74 meV per formula unit on average).", "In undoped crystals, on 24 barriers (of 106 meV per formula unit on average), the differences from the RPA are 5% for r²SCAN+rVV10, 7% for r²SCAN, 5% for PBEsol, 9% for LDA and 12% for HSE06.", "The free path is searched twice, the second time harder, and the lower sound one is kept. ", "Our DFT code warns that the Berry phases' mesh is coarse, but 2×2×4 k-points changed 15 polarisations by 0.3% at most.", "Another quasi-random arrangement of the dopants changed 48 uniform barriers by 11% on average, and 37 meV per formula unit at most."], "doubts": ["Some of these results are doubtful; see the notes after them."], "starting_state": {"r²SCAN+rVV10": {"a_b_c_A": [5.31, 5.004, 5.047], "volume_per_cation_site_A3": 33.52, "by_element": {"Ge": {"coordination": 5.8, "bond_A": 1.922, "bader_charge_e": 2.53}, "Zr": {"coordination": 6.4, "bond_A": 2.13, "bader_charge_e": 2.69}, "O": {"coordination": 3.1, "bond_A": 2.095, "bader_charge_e": -1.33}}, "mean_anion_shifts_from_fluorite_A": {"tetragonal_along_a": 0.405, "polar_along_c": 0.2, "antipolar_along_c": 0.272}}, "gap_eV": {"r²SCAN+rVV10": 4.19, "HSE06": 5.33}}, "uniform_reversal": {"by the tetragonal structure": {"motion": "The threefold oxygens go back through their fluorite sites, and the same layers end polar.", "barrier_meV_per_formula_unit": {"r²SCAN+rVV10": 24.5, "HSE06": 25.6}, "polarisation_uC_per_cm2": {"r²SCAN+rVV10": 36.8, "r²SCAN": 34.5, "PBEsol": 38.2, "LDA": 40.6}, "steepest_slope_as_a_field_there_and_back_MV_per_cm": {"r²SCAN+rVV10": [8.0, 32.6], "PBEsol": [8.6], "LDA": [9.0, 23.9]}, "reversed_state's_energy_meV_per_formula_unit": {"r²SCAN+rVV10": -0.1, "r²SCAN": -0.1, "PBEsol": -0.1, "LDA": -0.1}, "no_field": "In r²SCAN the band takes another way, or is too irregular for one.", "r²SCAN+rVV10": {"tetragonal_minimum": "yes", "note": "A structure on the way lies below both polar states, so they're only metastable against it.", "anions'_mean_travel_against_the_cations_A": 0.4, "effective_charge_of_an_anion_over_that_travel_e": -1.92, "images": {"charge_switched_uC_per_cm2": [0.0, 7.3, 15.7, 23.4, 29.2, 31.4, 34.1, 41.7, 48.6, 55.7, 61.1, 67.3, 73.5], "energy_meV_per_formula_unit": [0.0, 8.4, 20.8, 24.4, 20.3, 4.5, -6.9, -2.4, 5.1, 8.5, 6.8, 3.0, -0.1], "largest_force_left_eV_per_A": 0.04}}, "top": {"r²SCAN+rVV10": {"a_b_c_A": [5.275, 5.04, 5.041], "volume_per_cation_site_A3": 33.51, "by_element": {"Ge": {"coordination": 4.6, "bond_A": 1.856, "bader_charge_e": 2.51}, "Zr": {"coordination": 6.2, "bond_A": 2.126, "bader_charge_e": 2.69}, "O": {"coordination": 2.9, "bond_A": 2.076, "bader_charge_e": -1.33}}, "mean_anion_shifts_from_fluorite_A": {"tetragonal_along_a": 0.355, "polar_along_c": 0.068, "antipolar_along_c": 0.122}}, "gap_eV": {"r²SCAN+rVV10": 4.14, "HSE06": 5.26}}}, "with the layers changing roles": {"motion": "The spacer layers turn polar as the polar ones turn into spacers. Halfway is the Pbcn structure, or the tetragonal one where the antipolar shift vanishes.", "barrier_meV_per_formula_unit": {"r²SCAN+rVV10": 14.1, "r²SCAN": 14.1, "PBEsol": 17.4, "HSE06": 15.9}, "polarisation_uC_per_cm2": {"r²SCAN+rVV10": 35.5, "r²SCAN": 33.1, "PBEsol": 38.0, "LDA": 39.9}, "steepest_slope_as_a_field_there_and_back_MV_per_cm": {"r²SCAN": [4.1, 2.5], "PBEsol": [5.9, 3.3], "LDA": [4.7, 3.8]}, "reversed_state's_energy_meV_per_formula_unit": {"r²SCAN+rVV10": 3.7, "r²SCAN": 2.6, "PBEsol": 5.1, "LDA": 6.3}, "no_field": "In r²SCAN+rVV10 the band takes another way, or is too irregular for one.", "antipolar_shift_near_halfway_A": {"r²SCAN+rVV10": 0.09, "r²SCAN": 0.1, "PBEsol": 0.08, "LDA": 0.06}, "r²SCAN+rVV10": {"anions'_mean_travel_against_the_cations_A": 0.385, "effective_charge_of_an_anion_over_that_travel_e": -1.93, "images": {"charge_switched_uC_per_cm2": [0.0, 7.1, 14.3, 19.8, 23.1, 41.2, 55.4, 61.0, 64.3, 68.3, 66.0, 67.8, 71.0], "energy_meV_per_formula_unit": [0.0, 4.0, 10.4, 13.7, 14.1, 7.9, 8.9, 7.5, 6.0, 4.2, 5.2, 4.4, 3.7], "largest_force_left_eV_per_A": 0.04}}, "top": {"r²SCAN+rVV10": {"a_b_c_A": [5.273, 5.035, 5.046], "volume_per_cation_site_A3": 33.49, "by_element": {"Ge": {"coordination": 5.1, "bond_A": 1.889, "bader_charge_e": 2.52}, "Zr": {"coordination": 6.1, "bond_A": 2.124, "bader_charge_e": 2.69}, "O": {"coordination": 2.9, "bond_A": 2.082, "bader_charge_e": -1.33}}, "mean_anion_shifts_from_fluorite_A": {"tetragonal_along_a": 0.357, "polar_along_c": 0.071, "antipolar_along_c": 0.143}}, "gap_eV": {"r²SCAN+rVV10": 4.28, "HSE06": 5.4}}}, "across the cation planes": {"motion": "The threefold oxygens go on through a plane of cations, by the Pbcm structure. That moves charge the opposite way to the other two routes.", "barrier_meV_per_formula_unit": {"r²SCAN+rVV10": 170.4, "r²SCAN": 186.9, "PBEsol": 166.4, "LDA": 157.1, "HSE06": 208.6}, "polarisation_uC_per_cm2": {"r²SCAN+rVV10": 83.8, "r²SCAN": 85.4, "PBEsol": 82.8, "LDA": 82.5}, "reversed_state's_energy_meV_per_formula_unit": {"r²SCAN+rVV10": -0.1, "r²SCAN": 0.0, "PBEsol": -0.1, "LDA": -0.1}, "no_field": "In r²SCAN+rVV10, r²SCAN, PBEsol and LDA the band takes another way, or is too irregular for one.", "r²SCAN+rVV10": {"anions'_mean_travel_against_the_cations_A": 0.861, "effective_charge_of_an_anion_over_that_travel_e": -2.04, "images": {"charge_switched_uC_per_cm2": [0.0, 10.9, 24.7, 41.0, 57.6, 73.4, 85.7, 113.6, 137.3, 155.9, 158.9, 160.1, 167.7], "energy_meV_per_formula_unit": [0.0, 10.8, 51.1, 109.9, 149.3, 166.7, 170.2, 150.2, 95.2, 66.0, 66.3, 33.7, -0.1], "largest_force_left_eV_per_A": 0.06}}, "top": {"r²SCAN+rVV10": {"a_b_c_A": [5.259, 4.941, 4.996], "volume_per_cation_site_A3": 32.46, "by_element": {"Ge": {"coordination": 5.2, "bond_A": 1.904, "bader_charge_e": 2.48}, "Zr": {"coordination": 6.3, "bond_A": 2.132, "bader_charge_e": 2.67}, "O": {"coordination": 2.9, "bond_A": 2.079, "bader_charge_e": -1.33}}, "mean_anion_shifts_from_fluorite_A": {"tetragonal_along_a": 0.384, "polar_along_c": 0.636, "antipolar_along_c": 0.627}}, "gap_eV": {"r²SCAN+rVV10": 3.95, "HSE06": 5.03}}}}, "easiest_uniform_route": {"r²SCAN+rVV10": "with the layers changing roles", "r²SCAN": "with the layers changing roles", "PBEsol": "with the layers changing roles", "HSE06": "with the layers changing roles"}, "lowest_free_path_found": {"search": "PET-MAD relaxed 14 paths, towards 3 reversed states. The one that was kept, by its r²SCAN+rVV10 top, began as the route with the layers changing roles, taken as a moving front. It has 2 high summits in PET-MAD, of which r²SCAN+rVV10 refined 1.", "barrier_meV_per_formula_unit": {"r²SCAN+rVV10": 5.1, "r²SCAN": 5.4, "PBEsol": 7.7, "HSE06": 5.3}, "r²SCAN+rVV10": {"barrier_eV_per_cell": 0.16, "barrier_over_the_lowest_uniform_one": 0.36, "rows_of_oxygen_at_the_top": {"under a fifth of the way": 9, "on their way": 6, "over four fifths of the way": 1}}, "top": {"r²SCAN+rVV10": {"a_b_c_A": [5.269, 5.032, 5.057], "volume_per_cation_site_A3": 33.52, "by_element": {"Ge": {"coordination": 4.8, "bond_A": 1.86, "bader_charge_e": 2.52}, "Zr": {"coordination": 6.3, "bond_A": 2.129, "bader_charge_e": 2.69}, "O": {"coordination": 2.9, "bond_A": 2.078, "bader_charge_e": -1.34}}, "mean_anion_shifts_from_fluorite_A": {"tetragonal_along_a": 0.358, "polar_along_c": 0.1, "antipolar_along_c": 0.156}}, "gap_eV": {"r²SCAN+rVV10": 4.15, "HSE06": 5.28}}}, "r²SCAN+rVV10_structure_at_the_top_with_the_layers_changing_roles": {"cell_A": [[10.545, 0.0, 0.0], [0.0, 10.069, 0.0], [0.0, 0.0, 10.092]], "fractional_positions": {"Ge": "0.0220 0.0099 0.0181; 0.9694 0.2537 0.2591; 0.2305 0.0066 0.2434; 0.2845 0.2447 0.0114", "Zr": "0.0103 0.0158 0.4921; 0.9889 0.2419 0.7614; 0.0116 0.4855 0.0209; 0.0075 0.5043 0.5165; 0.9891 0.7454 0.2552; 0.0056 0.7548 0.7723; 0.2326 0.0043 0.7519; 0.2556 0.2426 0.4904; 0.2400 0.4994 0.2621; 0.2418 0.4899 0.7675; 0.2587 0.7486 0.0130; 0.2500 0.7517 0.5093; 0.5109 0.0013 0.0096; 0.5057 0.9947 0.5093; 0.5003 0.2472 0.2556; 0.4835 0.2455 0.7489; 0.5067 0.5090 0.0042; 0.5027 0.5008 0.5084; 0.4923 0.7467 0.2641; 0.4863 0.7456 0.7559; 0.7430 0.9932 0.2629; 0.7403 0.0091 0.7546; 0.7518 0.2509 0.0042; 0.7564 0.2497 0.5068; 0.7415 0.5060 0.2575; 0.7481 0.5093 0.7594; 0.7582 0.7525 0.0069; 0.7646 0.7488 0.5190", "O": "0.1831 0.1171 0.1028; 0.0905 0.1541 0.3547; 0.1405 0.1380 0.6223; 0.0762 0.0921 0.8697; 0.0765 0.3743 0.1769; 0.1679 0.4049 0.4216; 0.0827 0.3935 0.6685; 0.1666 0.3486 0.9168; 0.1438 0.6334 0.1430; 0.0977 0.6483 0.3959; 0.1520 0.6338 0.6463; 0.1040 0.6084 0.8926; 0.0870 0.8991 0.1456; 0.1699 0.9118 0.3886; 0.0896 0.8864 0.6342; 0.1663 0.8567 0.8792; 0.4213 0.1527 0.1015; 0.3384 0.1099 0.3494; 0.3887 0.1158 0.6206; 0.3326 0.1296 0.8753; 0.3283 0.3673 0.1423; 0.4094 0.3558 0.3986; 0.3338 0.3587 0.6461; 0.4099 0.3655 0.8992; 0.3961 0.6279 0.1336; 0.3482 0.6151 0.3851; 0.3950 0.6157 0.6338; 0.3529 0.6178 0.8862; 0.3335 0.8871 0.1589; 0.4143 0.8490 0.4157; 0.3387 0.8642 0.6556; 0.4140 0.8609 0.9093; 0.6617 0.1242 0.1299; 0.5972 0.1208 0.3777; 0.6413 0.1324 0.6258; 0.5917 0.1348 0.8773; 0.5888 0.3893 0.1493; 0.6580 0.3802 0.3974; 0.5871 0.3875 0.6539; 0.6627 0.3989 0.9062; 0.6478 0.6323 0.1292; 0.5998 0.6214 0.3772; 0.6470 0.6299 0.6285; 0.6038 0.6387 0.8800; 0.5866 0.8871 0.1583; 0.6608 0.8800 0.4077; 0.5899 0.8870 0.6576; 0.6690 0.8985 0.9095; 0.9253 0.1224 0.1170; 0.8512 0.1319 0.3645; 0.8933 0.1194 0.6210; 0.8357 0.1422 0.8644; 0.8372 0.3482 0.1624; 0.9181 0.3629 0.3989; 0.8390 0.3691 0.6457; 0.9078 0.3741 0.8993; 0.8963 0.6068 0.1360; 0.8518 0.6221 0.3855; 0.9016 0.6242 0.6381; 0.8550 0.6373 0.8791; 0.8351 0.8513 0.1619; 0.9100 0.8736 0.3980; 0.8421 0.8622 0.6651; 0.9276 0.8843 0.9242"}}, "notes_on_the_results": {"doubts": ["The structure found as the free path's top lies no higher than an end of its path in LDA (4.3 meV per formula unit), so it's no top there, and isn't given as a barrier."]}, "run_times": ["tighter r²SCAN+rVV10 relaxations of the phases in our DFT code, 4 runs (96 atoms): 60 to 180 s each on 8 vCPUs (AMD EPYC, Intel Xeon).", "one route's r²SCAN+rVV10 relaxations and elastic bands in our DFT code, with starts and steps from PET-MAD, 3 runs (96 atoms): 906 to 2,429 s each on 8 vCPUs (AMD EPYC, Intel Xeon).", "a search for paths with PET-MAD, and its r²SCAN+rVV10 saddles in our DFT code, 2 runs (96 atoms): 928 to 1,112 s each on 16 vCPUs (AMD EPYC, Intel Xeon).", "r²SCAN+rVV10 single points in our DFT code, with a search for lower electronic states and Bader charges (96 atoms): 1,202 s on 8 vCPUs (Intel Xeon).", "the phases, bands and saddle relaxed again in r²SCAN, in our DFT code, with steps from PET-MAD (96 atoms): 1,424 s on 8 vCPUs (Intel Xeon).", "tighter r²SCAN relaxations of the phases in our DFT code (96 atoms): 319 s on 8 vCPUs (Intel Xeon).", "r²SCAN single points in our DFT code, with a search for lower electronic states (96 atoms): 1,023 s on 8 vCPUs (Intel Xeon).", "the phases, bands and saddle relaxed again in PBEsol, in our DFT code, with steps from PET-MAD (96 atoms): 1,683 s on 8 vCPUs (Intel Xeon).", "tighter PBEsol relaxations of the phases in our DFT code (96 atoms): 145 s on 8 vCPUs (Intel Xeon).", "PBEsol single points in our DFT code, with a search for lower electronic states (96 atoms): 181 s on 8 vCPUs (Intel Xeon).", "the phases, bands and saddle relaxed again in LDA, in our DFT code, with steps from PET-MAD (96 atoms): 2,945 s on 8 vCPUs (Intel Xeon).", "tighter LDA relaxations of the phases in our DFT code (96 atoms): 105 s on 8 vCPUs (Intel Xeon).", "LDA single points in our DFT code, with a search for lower electronic states (96 atoms): 118 s on 8 vCPUs (Intel Xeon).", "HSE06 single points in our DFT code, with a search for lower electronic states (96 atoms): 1,292 s on 16 vCPUs (AMD EPYC 9R45).", "r²SCAN+rVV10 single points in our DFT code, with a search for lower electronic states and Berry phases (96 atoms): 3,817 s on 8 vCPUs (Intel Xeon).", "r²SCAN single points in our DFT code, with a search for lower electronic states and Berry phases (96 atoms): 3,050 s on 8 vCPUs (Intel Xeon).", "PBEsol single points in our DFT code, with a search for lower electronic states and Berry phases (96 atoms): 695 s on 8 vCPUs (Intel Xeon).", "LDA single points in our DFT code, with a search for lower electronic states and Berry phases (96 atoms): 1,295 s on 8 vCPUs (Intel Xeon)."]}